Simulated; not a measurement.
{"what": "The passage of one CH₄ molecule from the gas through graphene with a six-atom hole (one ring).", "series": ["Gases through graphene with a six-atom hole (one ring) (the gas changes)", "CH₄ through openings in graphene (the opening changes)", "CH₄ through sheets with a six-atom hole (one ring) (the sheet changes)"], "method": "Plane-wave PAW DFT in VASP 6.6.1, with Gaussian smearing of 0.05 eV, and a correction of the energy for the cell's dipole. Structures, and every value that names no other method, are from r²SCAN+rVV10 on a shifted 2×2 k-mesh, at its own lattice constant. Structures, paths and vibrations are on quicker settings (450 eV, coarser grids and softer datasets), and the values under energies are single points at 500 eV. At each minimum and top the next lower total moment was tried too. So was the next higher, if the free guest and the empty sheet have that much, if moments were opposed, or if the gap for turning a spin was under 1.2 eV. Where a low-lying state had two or more unpaired electrons on separate atoms, one start with those opposed was tried as well. The values of HSE06+D3(BJ), rev-vdW-DF2, RPBE+D3(0) are single points at those structures, from r²SCAN+rVV10's lowest spin state and any of another total within 0.4 eV, and not their own minima or saddles. D3 is added by the library dftd3, with no three-body term. Each value under energies includes the change that r²SCAN+rVV10 gave on a shifted 4×4 k-mesh. The periodic cell is neutral, with one guest, and the sheet free-standing, with no substrate or field. Spin is collinear, with no spin–orbit coupling. Energies are static, with no zero-point or thermal terms, except where they say so.", "search": "The learned potential PET-MAD-S 1.6 proposed the structures. It relaxed the gas from 36 random places and turns within the sheet, each at a fixed height and within 3.0 Å of the defect's middle, and from ten above it. From 0 of the lowest of those in which the gas and the sheet stayed whole, it pulled the gas out to both sides, which gave no whole way through. For its well, r²SCAN+rVV10 also relaxed the gas from just over that middle, in two turns. Minima were relaxed in r²SCAN+rVV10 with every atom free and the cell fixed. No way was tried on which the gas comes out in pieces or changes atoms with the sheet, and reactions weren't searched for, so a lower route or minimum may exist.", "lab_check": "This kind missed four of its five marks against measurements, in r²SCAN+rVV10, one of them only for want of two rates. The barriers out of bilayer silica's cage for Ar, Kr and Xe are 1% under, 11% over and 22% over those that we infer from release temperatures on Ru (Zhong et al., Adv. Funct. Mater. 29, 1806583), so their rise from Ar to Xe is 57% too steep. Ten wells on graphene are 19% deeper in all than values scaled from graphite's, and neon's twice as deep. Three wells' heights are within 4%. Of twelve measured limits on rates through perfect sheets, ten are met, and for two we have no rate. We found no measured barrier for a known vacancy, boundary or hole, so those are unchecked.", "known_errors": "The search can miss a lower path or minimum. Eight random cases were searched again, harder and from another seed: seven gave the same within 2 meV, and one a top 16% higher. In cells 1.8 times as large, three cases on graphene and h-BN had tops and wells within 7%. The other functionals are at the main one's lattice constant, so part of their spread is strain. In graphene and h-BN, RPBE gains about 0.8 eV for each Å by which the sheet's bonds lengthen in all, which can be most of a low barrier, and rev-vdW-DF2 a third of that. On the chalcogenides that turns the relaxations' noise into up to 0.01 eV, or all of helium's well. ", "definitions": "Energies count from the free, relaxed gas and the empty sheet, unless they say otherwise. The path runs from above the sheet to below it. A height is that of the gas's centre of mass over the sheet's middle plane, as that lies about the opening. A well is a minimum in which the gas is whole, and none of its atoms lies within 1.2 times their covalent radii's sum of one of the sheet's. A minimum that fails that test counts as bonded, but for a noble gas's. The energy that is simply called the well's is that of the lowest before the path's first hump, or where the faces are alike, of any deeper one after its last, whose mirror image would come first. One within the opening is any between the first and last humps, and can lie outside the sheet. The contacts are the shortest, and the tightest for the atoms' covalent radii, and needn't be whole shells. An element's widening is the mean move, away from the gas and within the sheet's plane, of its atom that is nearest to the gas and any up to 0.3 Å further.", "empty_sheet": {"cell": "C66", "lattice_constant_A": 2.456, "faces_are_alike": true, "widest_straight_channel_radius_to_the_nuclei_A": 2.92, "buckling_A": 0.0, "cell_moment_muB": 0, "largest_opposed_moments_in_the_atoms'_spheres_muB": {"r²SCAN+rVV10": [0.58, -0.58], "HSE06+D3(BJ)": [0.58, -0.58], "rev-vdW-DF2": [0.51, -0.51], "RPBE+D3(0)": [0.52, -0.52]}, "about": "It was relaxed from the lowest form that an earlier search, in our DFT code, had found from starts near the plain cut. One whose atoms have hopped to other sites could be lower.", "largest_move_as_the_opening_relaxed_A": 0.09}, "free_gas": {"bonds_A": ["C–H 1.090", "C–H 1.090", "C–H 1.090", "C–H 1.090"], "moment_muB": 0}, "outcome": "There is no barrier to give, as the learned potential found no way on which the gas came through whole and left the sheet's atoms in their places. DFT didn't test that. The search met a minimum in which the gas has broken, 8.18 eV under the free gas in r²SCAN+rVV10, which includes any change in the sheet's own form. The barrier to that wasn't calculated.", "energies": {"well_over_the_free_gas_eV": {"r²SCAN+rVV10": -0.143, "HSE06+D3(BJ)": -0.154, "rev-vdW-DF2": -0.125, "RPBE+D3(0)": -0.131}, "bonded_minimum_over_the_free_gas_eV": {"r²SCAN+rVV10": -8.18, "HSE06+D3(BJ)": -8.72, "rev-vdW-DF2": -8.72, "RPBE+D3(0)": -8.47}}, "agreement": {"well_over_the_free_gas": "The 4 functionals span 0.029 eV (20% of r²SCAN+rVV10's value), and agree on the sign."}, "well": {"height_A": 2.33, "from_the_axis_A": 0.0, "own_bonds_A": ["C–H 1.090", "C–H 1.091", "C–H 1.091", "C–H 1.091"], "closest_contacts_A": ["H to C 3.17", "H to C 3.17", "H to C 3.17", "H to C 3.18", "H to C 3.19", "H to C 3.19"], "bader_charge_e": -0.01, "largest_move_of_a_sheet_atom_A": 0.01, "cell_moment_muB": 0, "largest_opposed_moments_in_the_atoms'_spheres_muB": {"r²SCAN+rVV10": [0.58, -0.58], "HSE06+D3(BJ)": [0.58, -0.58], "rev-vdW-DF2": [0.52, -0.52], "RPBE+D3(0)": [0.53, -0.53]}}, "bonded_minimum": {"height_A": 0.0, "from_the_axis_A": 1.17, "own_bonds_A": ["C–H 1.097", "C–H 1.097", "C–H 2.444", "C–H 3.221"], "closest_contacts_A": ["H to C 1.08", "H to C 1.09", "C to C 1.57", "C to C 1.58"], "bader_charge_e": 0.23, "largest_move_of_a_sheet_atom_A": 0.22, "cell_moment_muB": 0, "largest_opposed_moments_in_the_atoms'_spheres_muB": {"r²SCAN+rVV10": [0.55, -0.55], "HSE06+D3(BJ)": [0.55, -0.55], "rev-vdW-DF2": [0.52, -0.52], "RPBE+D3(0)": [0.52, -0.52]}}, "structures": {"about": "Cartesian positions in Å, from r²SCAN+rVV10, of the guest and then of 24 of the sheet's atoms about its way.", "cell": [[14.737, 0.0, 0.0], [-7.368, 12.762, 0.0], [0.0, 0.0, 14.0]], "empty": ["C -1.22 3.55 0.00", "C 0.00 2.92 0.00", "C 2.46 -2.83 0.00", "C 3.69 -3.55 0.00", "C 2.53 -1.46 0.00", "C 2.53 1.46 0.00", "C 3.68 0.71 0.00", "C 1.22 3.55 0.00", "C 2.46 2.83 0.00", "C 3.68 -0.71 0.00", "C 4.92 -1.42 0.00", "C -3.69 -3.55 0.00", "C -4.92 -1.42 0.00", "C -3.68 0.71 0.00", "C -1.23 -4.97 0.00", "C -2.46 -2.83 0.00", "C -1.22 -3.55 0.00", "C -3.68 -0.71 0.00", "C -2.53 -1.46 0.00", "C -2.53 1.46 0.00", "C -2.46 2.83 0.00", "C 1.23 -4.97 0.00", "C 0.00 -2.92 0.00", "C 1.22 -3.55 0.00"], "well": ["C 0.00 0.00 2.33", "H 0.01 0.01 1.24", "H 1.03 -0.03 2.70", "H -0.53 -0.89 2.67", "H -0.50 0.89 2.69", "C -1.22 3.55 -0.01", "C 0.00 2.92 -0.01", "C 2.46 -2.83 -0.01", "C 3.69 -3.55 0.00", "C 2.53 -1.46 -0.01", "C 2.53 1.46 -0.01", "C 3.68 0.71 0.00", "C 1.22 3.55 -0.01", "C 2.46 2.83 -0.01", "C 3.68 -0.71 0.00", "C 4.92 -1.42 0.00", "C -3.69 -3.55 0.00", "C -4.92 -1.42 0.00", "C -3.68 0.71 -0.01", "C -1.23 -4.97 0.00", "C -2.46 -2.83 -0.01", "C -1.22 -3.55 -0.01", "C -3.68 -0.71 -0.01", "C -2.53 -1.46 -0.01", "C -2.53 1.46 -0.01", "C -2.46 2.83 -0.01", "C 1.23 -4.97 0.00", "C 0.00 -2.92 -0.01", "C 1.22 -3.55 -0.01"], "bonded_minimum": ["C -1.55 -0.02 0.00", "H -0.90 -0.03 -0.88", "H -0.90 -0.03 0.88", "H 0.11 1.78 0.00", "H 1.54 -0.92 0.00", "C -1.20 3.48 0.00", "C 0.04 2.86 0.00", "C 2.49 -2.84 0.00", "C 3.70 -3.57 0.00", "C 2.49 -1.45 0.00", "C 2.55 1.49 0.00", "C 3.68 0.71 0.00", "C 1.23 3.57 0.00", "C 2.48 2.86 0.00", "C 3.67 -0.73 0.00", "C 4.90 -1.43 0.00", "C -3.66 -3.46 0.00", "C -4.98 -1.42 0.00", "C -3.78 0.71 0.00", "C -1.22 -4.92 0.00", "C -2.43 -2.69 0.00", "C -1.21 -3.47 0.00", "C -3.79 -0.71 0.00", "C -2.51 -1.25 0.00", "C -2.50 1.25 0.00", "C -2.42 2.69 0.00", "C 1.25 -4.98 0.00", "C 0.04 -2.92 0.00", "C 1.25 -3.56 0.00"]}, "run_times": ["r²SCAN+rVV10 relaxations of the perfect sheet's unit in VASP, at eight lattice constants (2 atoms): 292 s on 8 vCPUs (AMD EPYC).", "r²SCAN+rVV10 relaxation in VASP, with any trials of other spin states, 6 runs (66 to 71 atoms): 1,189 to 16,807 s each on 16 vCPUs (AMD EPYC, Intel Xeon).", "r²SCAN+rVV10 relaxation in VASP, with any trials of other spin states (5 atoms): 128 s on 8 vCPUs (AMD EPYC).", "a search for resting places and paths, by the learned potential PET-MAD-S 1.6 (71 atoms): 287 s on 8 vCPUs (Intel Xeon).", "single points in VASP, with any trials of other spin states, by r²SCAN+rVV10, rev-vdW-DF2, RPBE+D3(0), 3 runs (66 to 71 atoms): 6,444 to 7,283 s each on 16 vCPUs (AMD EPYC).", "single points in VASP, with any trials of other spin states, by r²SCAN+rVV10, HSE06+D3(BJ), 3 runs (66 to 71 atoms): 2,584 to 4,146 s each on 32 vCPUs (AMD EPYC).", "the guest's vibrations by finite differences, in r²SCAN+rVV10, in VASP (5 atoms): 1,529 s on 8 vCPUs (AMD EPYC).", "single points in VASP, with any trials of other spin states, by r²SCAN+rVV10, rev-vdW-DF2, RPBE+D3(0) (5 atoms): 276 s on 8 vCPUs (AMD EPYC).", "single points in VASP, with any trials of other spin states, by r²SCAN+rVV10, HSE06+D3(BJ) (5 atoms): 121 s on 8 vCPUs (Intel Xeon).", "single points in VASP, with any trials of other spin states, by r²SCAN+rVV10 (5 atoms): 59 s on 8 vCPUs (Intel Xeon)."]}